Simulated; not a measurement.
{"formula": "Ni0.875Ge0.125O", "space_group": "Fm-3m", "property": "random alloy", "of": {"alloy": "Ni1-xGexO", "x": 0.125}, "method": {"name": "r²SCAN+U (U = 2.4 eV on Ni) on a special quasirandom cell of 64 atoms, at 0 K and without the entropy of mixing; the gap is HSE06's without spin–orbit coupling, from that cell's highest filled level to its lowest empty one", "program": "The DFT code, and icet 4.0 for the arrangement", "known_error": "In our tests on 44 magnetic insulators of 3d metals, HSE06 missed the measured gap, mostly an edge of absorption, by 0.7 eV on average, and was usually too wide."}, "notes": ["The gap is that of one small arrangement, whose outermost levels may lie on a few atoms, so it can differ in a larger cell.", "The cell's spins were started in the antiferromagnetic order that was found for NiO. No other start was tried, so a lower state may exist, and a real alloy's spins may be disordered. The mixing energy is taken from each end member's own lowest state, which for GeO has no moments.", "r²SCAN+U can choose the wrong magnetic order for an end member, or give one to a crystal that really has none.", "The cell holds only 4 Ge atoms, so it is a rough stand-in for a random alloy.", "The distances are means over each shared site's 6 nearest atoms.", "The formation energy is relative to diamond Ge, Ni's fitted energy and O₂'s fitted energy."], "caution": "Some of these results are doubtful; see the notes after them.", "structure": {"cell": {"a": 4.261}, "sites": [[{"Ni": 0.875, "Ge": 0.125}, "4a", 0, 0, 0], ["O", "4b", 0.5, 0.5, 0.5]], "relaxed_in": "r²SCAN+U", "starting_structure": "one between the relaxed NiO and GeO, both begun in the structure of NiO, which is a measured one from the Crystallography Open Database"}, "values": {"band_gap_eV": 2.25, "mixing_energy_meV_per_atom": 29.0, "interaction_parameter_eV_per_shared_site": 0.53, "formation_energy_eV_per_atom": -1.119, "net_spin_moment_μB_per_atom": 0.0, "mean_sizes_of_spin_moments_in_atomic_spheres_μB": {"Ni": 1.65}, "density_g_per_cm3": 6.56, "volume_Å3_per_atom": 9.67, "volume_above_vegards_law_percent": 0.8, "mean_nearest_neighbour_distances_Å": {"Ni–O": 2.12, "Ge–O": 2.29}}, "ground_state": {"method": "r²SCAN+U", "program": "dft", "energy_above_hull_meV_per_atom": 192}, "notes_on_the_results": {"notes": ["By a learned potential, GeO would distort in this structure and gain 446 meV per atom. Its energy and volume leave that out, while the alloy's cell was free to distort, so the mixing energy may be too low, and the departure from Vegard's law may be the distortion's.", "Among measured and predicted phases the hull is of NiO (Fm-3m), Ni2GeO4 (Fd-3m) and Ni, and lies 163 meV per atom below the end members in this structure, from which the mixing energy is taken.", "The structure is the supercell's average, in NiO's symmetry, and the atoms lie up to 0.66 Å from its sites. A learned potential took the relaxation's first steps, and DFT finished it.", "The lowest calculated mixture of competing phases rests on the fitted energy of Ni, with which that metal's compounds are usually off by 0.1 eV for each of its atoms, and seldom by over 0.3. Alloys and other metal-rich compounds of Ni are left out in r²SCAN+U, and one of them might lower the mixture."]}, "run_times": {"this_property": ["r²SCAN+U single point, 10 runs: from 2 s (2 atoms, 8×8×8 k-mesh, light settings) to 7 s (4 atoms, 1,323 k-points, spin-polarised) on 4 vCPUs (Intel Xeon), summing to 35 s.", "r²SCAN+U relaxation, 2 runs (spin-polarised, 5 steps): 7 s (4 atoms, 256 k-points) and 10 s (2 atoms, 8×8×8 k-mesh) on 4 vCPUs (Intel Xeon).", "r²SCAN+U single point with band energies, 2 runs (4 atoms, 1,323 k-points, spin-polarised): 10 s (bands at 35 k-points) and 11 s (bands at 156 k-points) on 4 vCPUs (Intel Xeon).", "The learned potential PET-MAD, first guess at the structure, which DFT may not use (2 atoms): 16 s on 4 vCPUs (AMD EPYC).", "r²SCAN single point, 4 runs (2 atoms): from 4 s (9×9×9 k-mesh, spin-polarised, light settings) to 5 s (8×8×8 k-mesh, spin-polarised) on 4 vCPUs (Intel Xeon), summing to 18 s.", "r²SCAN relaxation, 5 runs (2 atoms): from 5 s (9×9×9 k-mesh, 6 steps) to 11 s (8×8×8 k-mesh, 7 steps) on 4 vCPUs (Intel Xeon), summing to 31 s.", "r²SCAN single point with band energies, 4 runs (2 atoms, 11×11×11 k-mesh): from 4 s (bands at 20 k-points) to 9 s (bands at 758 k-points) on 4 vCPUs (Intel Xeon), summing to 25 s.", "The learned potential PET-OMat, relaxations of the shaken end members, with the choice of their supercell (64 atoms): 1.9 min on 4 vCPUs (AMD EPYC).", "icet and the learned potential PET-OMat, search for a special quasirandom structure, and its relaxation to start DFT from (64 atoms): 30 s on 4 vCPUs (AMD EPYC).", "r²SCAN+U relaxation (64 atoms, 100 k-points, spin-polarised, 7 steps): 11 min on 16 vCPUs (Intel Xeon).", "r²SCAN+U single point (64 atoms, 150 k-points, spin-polarised): 14 min on 16 vCPUs (Intel Xeon).", "r²SCAN+U single point with band energies, 2 runs (64 atoms, 150 k-points, spin-polarised): 14 min (bands at 97 k-points) and 17 min (bands at 14 k-points) on 16 vCPUs (Intel Xeon).", "HSE06 single point with band energies (64 atoms, 8 k-points, bands at 1 k-point, spin-polarised): 5.6 min on 32 vCPUs (Intel Xeon).", "Together these used 18 vCPU-hours.", "Its runs, timed or not, include those on its pure end members."]}}